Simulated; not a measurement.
{"material": "amorphous Si₅₁C₂₁N₁₅H₁₃ at 2.253 g/cm³", "nominal_atomic_percent": {"C": 21.0, "H": 13.0, "N": 15.0, "Si": 51.0}, "how_its_cells_were_made": "Learned potentials (NEPs) cooled 6 melts of about 110 atoms (starting temperature 3300 to 3700 K) at 7.7 to 31 K/ps, at the stated density. Of several coolings of each, the amorphous one of lowest energy was annealed by the learned potential PET-MAD. The amorphous ones were 6 from the NEP fitted to PBEsol. VASP, in r²SCAN+rVV10 without spin, then relaxed each glass's atoms at 0 K. Springs hindered gas molecules from forming while it was hot. The density is an input. So fast a quench leaves far more dangling bonds than a real film has, and the composition may really crystallise or unmix.", "cell": "Number 2 of 6. One cell's values scatter about the glass's.", "atoms_in_the_cell": {"C": 23, "H": 15, "N": 17, "Si": 57}, "structure": {"method": "A learned potential's quench, last relaxed in r²SCAN+rVV10 by our DFT code.", "cubic_cell_side_angstrom": 11.623, "positions_angstrom": {"C": [[2.94, 0.0, 0.61], [10.75, 4.84, 0.81], [4.13, 4.46, 4.0], [6.99, 1.9, 0.35], [11.15, 11.5, 2.6], [3.57, 4.0, 7.28], [10.93, 2.83, 3.27], [3.98, 2.75, 1.45], [8.86, 11.03, 0.86], [10.32, 0.77, 5.58], [8.33, 1.04, 3.21], [2.69, 8.64, 11.23], [1.6, 2.95, 0.03], [0.11, 8.45, 4.09], [11.28, 3.95, 9.49], [0.18, 10.27, 6.54], [2.05, 1.25, 6.27], [6.48, 3.13, 8.67], [8.48, 4.38, 10.42], [10.93, 8.84, 11.4], [10.4, 8.05, 8.29], [1.33, 4.05, 5.0], [4.15, 2.02, 10.12]], "H": [[10.18, 4.13, 5.68], [5.95, 4.96, 6.11], [1.92, 0.88, 9.93], [8.45, 8.34, 1.02], [6.44, 10.91, 10.88], [5.36, 9.88, 8.07], [9.29, 7.39, 4.66], [7.81, 9.28, 8.11], [4.25, 10.27, 4.7], [5.23, 8.26, 10.45], [6.49, 11.19, 1.68], [6.49, 5.94, 9.36], [4.5, 9.48, 1.49], [1.44, 8.02, 7.47], [8.39, 6.31, 0.81]], "N": [[8.9, 1.66, 9.62], [0.95, 7.11, 1.53], [1.63, 4.49, 2.36], [11.07, 5.69, 3.63], [3.72, 6.4, 9.33], [2.49, 6.8, 3.81], [9.94, 10.62, 9.05], [6.33, 2.79, 3.35], [0.5, 6.75, 10.26], [5.55, 4.4, 11.26], [2.04, 9.56, 2.4], [11.41, 1.27, 8.21], [0.97, 9.88, 9.28], [11.14, 0.22, 10.88], [4.01, 1.47, 4.1], [10.04, 2.3, 0.49], [8.32, 3.83, 2.18]], "Si": [[8.52, 2.59, 11.01], [0.63, 2.78, 8.43], [7.18, 1.58, 4.63], [9.54, 4.38, 8.75], [10.61, 6.36, 7.4], [10.43, 9.73, 3.32], [7.95, 10.9, 2.63], [9.26, 9.52, 7.89], [2.64, 9.79, 9.7], [9.31, 5.7, 11.44], [3.12, 9.86, 1.05], [1.13, 9.71, 5.08], [0.27, 0.53, 6.69], [10.26, 0.67, 9.38], [0.65, 5.55, 9.02], [2.94, 5.23, 8.55], [4.58, 2.86, 3.2], [10.73, 7.01, 4.75], [11.17, 4.19, 4.57], [7.39, 4.47, 3.63], [11.21, 10.23, 10.25], [10.4, 0.45, 0.81], [3.91, 10.0, 7.71], [2.76, 4.14, 0.97], [10.22, 1.13, 3.73], [8.15, 2.53, 8.19], [8.58, 1.14, 6.35], [5.19, 2.71, 11.59], [4.04, 7.09, 4.67], [1.32, 11.03, 3.17], [2.32, 2.45, 10.05], [4.05, 7.36, 10.68], [11.47, 3.51, 11.32], [2.31, 1.14, 4.39], [10.03, 10.47, 5.74], [6.65, 4.55, 9.87], [0.41, 9.02, 7.88], [1.49, 7.97, 2.95], [7.23, 0.02, 0.28], [10.49, 7.45, 10.15], [3.47, 9.23, 5.52], [1.19, 2.73, 3.2], [2.44, 1.6, 1.33], [2.38, 5.06, 3.9], [0.98, 7.83, 11.55], [9.6, 9.28, 1.07], [5.11, 0.73, 5.21], [4.48, 4.97, 5.84], [3.38, 0.29, 10.54], [9.95, 3.53, 1.86], [7.49, 2.32, 2.11], [3.73, 0.69, 7.1], [4.58, 5.6, 0.55], [1.95, 3.21, 6.54], [5.3, 5.73, 3.0], [0.22, 5.63, 2.03], [4.78, 2.55, 8.35]]}}, "density": {"method": "It's an input.", "g_per_cm3": 2.25}, "pressure": {"method": "The static pressure at that density, in r²SCAN+rVV10 by our DFT code.", "known_error": "It was within 1.5 GPa of VASP's in 19 films. It depends on the quench, and isn't a prediction of a deposited film's stress.", "gpa": -3.8}, "thermal_conductivity": {"method": "Calculated by the harmonic theory of Allen and Feldman, in r²SCAN+rVV10 without spin, by our plane-wave PAW DFT code. That relaxed the cell's atoms again at its volume, to 0.003 eV/Å, and found its force constants by perturbation theory, at 500 eV and the k-point (¼, ¼, ¼). They were interpolated to 4×4×4 wavevectors, with the long-ranged forces of the Born charges. A mode's diffusivity sums its couplings to the others by the heat flux, and we gave that sum's delta function a Gaussian's standard deviation of 1.5 meV, which is four spacings of the lower half of the modes. The modes have Bose–Einstein statistics, and the structure is frozen at every temperature. Anharmonicity, the long free paths of sound waves, any electrons' heat and a film's interfaces are left out.", "known_error": "It failed its check, and can read far too low. For 17 films of silicon nitride, silicon and carbon at room temperature, it gave a median 0.7 of the measured value, and 0.4 to 1.0 for eight in ten. It told them apart no better than one constant does. Hydrogenated silicon came out at a third of the measured value, and a bulk diamond-like carbon at under a tenth. Three carbon films read 0.8 to 1.5 at room temperature, and 0.4 to 0.9 at 100 K.", "cautions": ["Some of these results are doubtful; see the notes after them."], "at_300_k_w_per_m_k": 0.747, "along_x_y_and_z_at_300_k_w_per_m_k": [0.635, 0.78, 0.826], "by_temperature_w_per_m_k": {"100 K": 0.344, "150 K": 0.505, "200 K": 0.615, "250 K": 0.692, "300 K": 0.747, "400 K": 0.816, "500 K": 0.856, "600 K": 0.88}, "notes_on_the_results": {"cautions": ["In this cell, halving or doubling the Gaussian changes the value at 100 K by 16%."]}}, "dielectric_response": {"method": "Perturbation theory in r²SCAN+rVV10 by our DFT code, on a shifted 2×2×2 mesh, with the ions' part from the harmonic modes at Γ. One soft mode can dominate that part in a cell.", "known_error": "These weren't checked against measurements, and defect levels in a quenched cell's gap can inflate them. In 16 cells the electronic constant was a median 7% above that of a method in VASP, and the static one 11%.", "electronic_dielectric_constant": 7.79, "static_dielectric_constant": 11.4, "mean_born_charges_e": {"C": -2.6, "H": -0.57, "N": -2.86, "Si": 2.05}}, "run_times": ["r²SCAN+rVV10 relaxation, perturbation theory with a field and Allen–Feldman sums in our DFT code (112 atoms): 869 s on 16 vCPUs (AMD EPYC)."]}